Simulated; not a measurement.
{"formula": "La2TiN3H", "space_group": "Immm", "property": "effective masses", "method": {"name": "r²SCAN without spin–orbit coupling or phonons, as the bare bands' conductivity masses, averaged over each edge's carriers at 300 K", "program": "The DFT code and BoltzTraP2 26.3.1"}, "notes": ["A carrier's mass is the harmonic mean over directions.", "The distance to the next band is the least at one k-point, among the states within 0.1 eV of the edge.", "Coordinates of k are in the reciprocal axes of the conventional cell."], "caution": "Some of these results are doubtful; see the notes after them.", "structure": {"cell": {"a": 3.722, "b": 3.98, "c": 12.973}, "sites": [["La", "4i", 0, 0, 0.3513], ["Ti", "2a", 0, 0, 0], ["N", "2d", 0.5, 0, 0.5], ["N", "4i", 0, 0, 0.1595], ["H", "2b", 0, 0.5, 0.5]], "relaxed_in": "r²SCAN", "starting_structure": "a calculated one, made by putting other elements into a structure from the Materials Project or the Crystallography Open Database and relaxing it with the learned potential PET-OMat"}, "values": {"electron_mass_mₑ": 0.32, "electron_masses_by_direction_mₑ": {"along b": 0.13, "along a": 0.75, "along c": 6.1}, "electron_density_of_states_mass_mₑ": 1.1, "effective_density_of_conduction_states_at_300_K_per_cm3": 3e+19, "conduction_bottom_at": "zone-boundary point k = (0.5, 0, 0.5)", "distance_to_the_next_conduction_band_eV": 1.23, "hole_mass_mₑ": 0.65, "hole_masses_by_direction_mₑ": {"along c": 0.49, "along b": 0.53, "along a": 1.4}, "hole_density_of_states_mass_mₑ": 1.0, "effective_density_of_valence_states_at_300_K_per_cm3": 2.6e+19, "valence_top_at": "zone-boundary point k = (0.5, 0, 0.5)", "distance_to_the_next_valence_band_eV": 0.48}, "ground_state": {"method": "r²SCAN", "program": "dft", "energy_above_hull_meV_per_atom": 0, "magnetic_order": "none"}, "notes_on_the_results": {"notes": ["The gap of these bands, 0.29 eV, is well under HSE06's with spin–orbit coupling, 0.87, so a light band's mass is probably too light.", "The remaining notes are on the crystal's structure and ground state.", "In r²SCAN, a gap as narrow as this crystal's is often half the real one, or less."], "on_the_method": {"known_error": "These bands' gap is far from HSE06's, which our tests don't cover, and a light band's mass can then be off by a factor of two or more."}}, "run_times": {"this_property": ["r²SCAN single point with band energies, 3 runs (7 atoms, 240 k-points): from 9 s (bands at 110 k-points) to 21 s (bands at 259 k-points) on 4 vCPUs (Intel Xeon), summing to 44 s.", "r²SCAN single point with band energies, 2 runs (7 atoms, 240 k-points, bands at 320 k-points): 7 to 8 s each on 16 vCPUs (Intel Xeon).", "BoltzTraP2, band interpolation and Boltzmann transport (7 atoms, 2 bands, 628 irreducible k-points): 9 s on 4 vCPUs (AMD EPYC).", "Together these used 7.5 vCPU-minutes."]}}